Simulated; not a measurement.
{"formula": "MnRh", "space_group": "Pm-3m", "property": "surface energy and work function", "of": {"face": "(1 1 0)", "termination": "MnRh, with MnRh at 2.14 Å beneath it as cut"}, "method": {"name": "r²SCAN on a slab", "program": "dft", "known_error": "In our r²SCAN tests on four faces of Fe and Ni, work functions were 0.25 to 1.0 eV too low, and Fe's mean surface energy matched measurement; other magnets' are untested."}, "notes": ["Those differ slightly, which adds to the error of any difference between the runs, and can by itself fail a check.", "The slab was started in the crystal's magnetic order, and no other was tried at the face.", "The surface stress is rough: in our test on one face of a metal, it went from 0.8 to 1.9 N/m with the mesh and the thickness.", "The moments are sizes, for each element's outermost atoms, however deep those lie. Each is within a sphere whose radius is about 0.4 of its atom's shortest bond, so a change in that bond at the face changes the value by that alone.", "The slab is bare and stoichiometric. A learned potential (PET-OMat) chose its cut and starting positions, from which r²SCAN relaxed it. A reconstruction may have been missed, and no other thickness was tried.", "The remaining notes are on the crystal's structure and ground state.", "r²SCAN can give a metal moments that are too large, or that the real one lacks, and can choose the wrong order.", "r²SCAN's large moments on Mn made several metals' volumes over 5% too large in our tests."], "caution": "The crystal's structure or ground state is in some doubt; see the notes after the results.", "structure": {"cell": {"a": 3.034}, "sites": [["Mn", "1a", 0, 0, 0], ["Rh", "1b", 0.5, 0.5, 0.5]], "relaxed_in": "r²SCAN", "starting_structure": "a measured one from the Crystallography Open Database", "slab": {"atoms": 40, "thickness_A": 10.7, "surface_cell": {"a": 7.43, "b": 7.43, "gamma": 70.5}}}, "values": {"surface_energy_J_per_m2": 1.95, "work_function_eV": 4.57, "tensile_surface_stress_averaged_over_directions_N_per_m": 2.2, "outer_atoms_move_out_from_slab_middle_A": {"Mn": 0.07, "Rh": -0.13}, "moment_within_spheres_of_topmost_atoms_μB": {"Mn": 4.09}, "their_moment_within_spheres_in_the_crystal_μB": {"Mn": 3.9}}, "ground_state": {"method": "r²SCAN", "program": "dft", "energy_above_hull_meV_per_atom": 0, "magnetic_order": "antiferromagnetic", "kind_of_order_is_decided_in_this_method": false}, "notes_on_the_results": {"notes": ["The cut breaks 30.7 Mn–Rh (2.63 Å), 15.4 Mn–Mn (3.03 to 3.04 Å) and 15.4 Rh–Rh (3.03 Å) bonds per nm², for the two new faces together.", "The remaining notes are on the crystal's structure and ground state.", "The magnetic order is undecided, since the lowest states are too close to rank with confidence."]}, "run_times": {"this_property": ["The learned potential PET-OMat, first guess at the structure, which DFT may not use (8 atoms): 11 s on 4 vCPUs (AMD EPYC).", "The learned potential PET-OMat, screening and relaxations of candidate slabs, 3 runs (at most 96 atoms): from 19 s (1 face) to 40 s (7 faces) on 16 vCPUs (Intel Xeon), summing to 79 s.", "r²SCAN relaxation in a fixed cell, 4 runs (spin-polarised, cell with vacuum): from 27 s (16 atoms, 81 k-points, 4 steps) to 2.1 min (32 atoms, 45 k-points, 4 steps) on 16 vCPUs (AMD EPYC), summing to 5.7 min.", "r²SCAN single point, 6 runs (spin-polarised): from 34 s (8 atoms, 1,690 k-points) to 3.1 min (32 atoms, 91 k-points, cell with vacuum) on 16 vCPUs (AMD EPYC), summing to 11 min.", "r²SCAN single point, 2 runs (spin-polarised, cell with vacuum): 67 s (16 atoms, 169 k-points) and 5.3 min (32 atoms, 104 k-points) on 16 vCPUs (AMD EPYC).", "Together these used 6.5 vCPU-hours.", "These runs were for 4 cuts of its faces together."]}}